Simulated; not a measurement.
{"material": "ScRu on AlN(0001)", "family": "contacts to nitride semiconductors", "design": {"semiconductor": "AlN", "face": "(0001)", "contact": "ScRu"}, "name": "ScRu on AlN(0001)", "semiconductor": "AlN", "semiconductor_face": "(0001)", "contact": "ScRu", "contact_structure": "relaxed from COD 1523180", "contact_space_group": "Pm-3m", "spin": "none, so any magnetic order is left out", "terminating_element": null, "segregated_element": null, "method": "Periodic cells of alternating semiconductor and contact, each with two interfaces and its own orientation of the contact, which takes the strain. The learned potential PET-MAD chose each cell's endings and arrangement. Our DFT code then relaxed all but the semiconductor's middle in r²SCAN (PAW, 480 eV). A barrier joins r²SCAN's Fermi level to the bulk's HSE06 band edges through the electrostatic potential in that middle, with spin–orbit coupling in the valence edge. It is the named face's, and the interface energy is the mean of that face's and the opposite one's. The interface energy is against the bulk semiconductor and the strained contact, whose strain energy is the learned potential's, at the chemical potentials given, which are in the middle of any range that is left free, and against the pure element for any added atoms. That with no reservoir has each cell at the potentials that favour it least, of those that the two crystals allow. A relaxation has settled once its forces are under 0.12 eV/Å and the next step promises under 0.03 eV, or once they are under 0.35 eV/Å and two steps have gained under 0.03 eV.", "check_against_measurements": {"summary": "This method failed its comparison with measurements on such contacts. Against published electron barriers of 13 contacts on GaN and AlN, it was 1.16 eV off (root mean square), though studies of n-type and p-type layers differ by more than that among themselves. Within one study, the difference between two contacts was 1.00 eV off, which is worse than the 0.42 eV of predicting none. AlGaN₂, BN, most compounds and interface energies are unchecked. That comparison came before the search was made to favour stoichiometric faces, and a rerun of most of its cases was still worse than predicting none. The calculated gaps of GaN and AlN are 3.15 and 5.61 eV, against a measured 3.43 (Liu et al., MRS Proceedings) and 6.02 (Physical Review B 82, 075208, 2010). So these values are this method's, and aren't known to be a real contact's.", "properties": {}}, "notes": ["on this polar face the barrier is rough, as the potential's slope in the semiconductor's middle is followed in a straight line to the face", "every interface is clean and at 0 K; the search lets the outer 3 to 4 Å of each crystal mix, which for a reactive metal can take up most or all of the contact, as that may be only 11 Å thick", "the search is short and can miss the lowest arrangement, and the barriers have no image lowering or band bending", "the k-mesh is shifted to leave out the zone's centre, so states at a band's very edge aren't sampled; a negative barrier means that the Fermi level lies in the band, and its size is rough", "VASP supplied the band edges' small steps from the k-mesh to the true extrema, and the spin–orbit shift", "in choosing the cells, any more or less N than a stoichiometric face has was priced at whichever end of the semiconductor's range of chemical potentials favours it least", "the search could add or remove outer atoms, so the element that meets the contact needn't be the one that usually ends this face"], "caution": "Some of these results are doubtful; see the notes after them.", "electron_barrier_eV": 2.42, "hole_barrier_eV": 3.19, "hse06_band_gap_eV": 5.61, "interface_energy_J_per_m2": 1.45, "interface_energy_with_no_reservoir_J_per_m2": 1.82, "values_are": "means over the cells", "cells_without_a_result": 0, "barrier_standard_error_eV": 0.27, "barrier_standard_error_is": "from the 0.27 eV by which such a contact's cells usually scatter", "chemical_potentials_against_the_elements_eV": {"Al": -1.63, "N": -1.63, "Sc": -0.58, "Ru": -0.58}, "cells": [{"contact_face": "(111)", "contact_strains_percent": [3.2, 3.2], "area_angstrom2": 75.2, "formula": "Al81N81Ru28Sc34", "electron_barrier_eV": 2.42, "hole_barrier_eV": 3.19, "interface_energy_J_per_m2": 1.45, "rough_electron_barrier_at_the_opposite_face_eV": 2.28, "k_mesh": [4, 4, 1], "largest_force_eV_per_angstrom": 0.115, "relaxation_settled": true, "thickest_mixed_layer_angstrom": 2.2, "contact_atoms": 62, "contact_atoms_over_3.6_angstrom_from_the_semiconductors": 41, "structure_from_the_learned_potential": {"lattice_angstrom": [[9.318, 0.0, 0.0], [-4.659, 8.069, 0.0], [-3.246, 1.321, 37.252]], "species": ["Ru", "Ru", "Ru", "Ru", "Sc", "Sc", "Sc", "Sc", "Ru", "Ru", "Ru", "Ru", "Sc", "Sc", "Sc", "Sc", "Sc", "Sc", "N", "N", "N", "N", "N", "N", "N", "N", "N", "Al", "Al", "Al", "Al", "Al", "Al", "Al", "Al", "Al", "N", "N", "N", "N", "N", "N", "N", "N", "N", "Al", "Al", "Al", "Al", "Al", "Al", "Al", "Al", "Al", "N", "N", "N", "N", "N", "N", "N", "N", "N", "Al", "Al", "Al", "Al", "Al", "Al", "Al", "Al", "Al", "N", "N", "N", "N", "N", "N", "N", "N", "N", "Al", "Al", "Al", "Al", "Al", "Al", "Al", "Al", "Al", "N", "N", "N", "N", "N", "N", "N", "N", "N", "Al", "Al", "Al", "Al", "Al", "Al", "Al", "Al", "Al", "N", "N", "N", "N", "N", "N", "N", "N", "N", "Al", "Al", "Al", "Al", "Al", "Al", "Al", "Al", "Al", "N", "N", "N", "N", "N", "N", "N", "N", "N", "Al", "Al", "Al", "Al", "Al", "Al", "Al", "Al", "Al", "N", "N", "N", "N", "N", "N", "N", "N", "N", "Al", "Al", "Al", "Al", "Al", "Al", "Al", "Al", "Al", "Al", "N", "N", "N", "N", "N", "N", "N", "N", "N", "Al", "Al", "Al", "Al", "Al", "Al", "Sc", "Sc", "Sc", "Sc", "Al", "Al", "Ru", "Ru", "Ru", "Ru", "Sc", "Sc", "Sc", "Sc", "Ru", "Ru", "Ru", "Ru", "Sc", "Sc", "Sc", "Sc", "Ru", "Ru", "Ru", "Ru", "Sc", "Sc", "Sc", "Sc", "Ru", "Ru", "Ru", "Ru", "Sc", "Sc", "Sc", "Sc", "Ru", "Ru", "Ru", "Ru", "Sc", "Sc", "Sc", "Sc"], "cartesian_positions_angstrom": [[-0.001, 6.031, -15.175], [4.658, 5.987, -15.076], [6.93, 1.925, -14.95], [2.387, 1.926, -14.946], [2.232, 4.622, -14.525], [-2.236, 4.621, -14.529], [0.0, 0.645, -14.513], [4.663, 0.618, -14.256], [4.655, 3.592, -13.681], [-2.415, 7.179, -13.641], [2.418, 7.181, -13.636], [-0.004, 3.32, -13.476], [-0.004, 5.658, -12.487], [4.664, 6.251, -12.324], [7.437, 0.768, -12.001], [1.898, 0.764, -12.006], [3.074, 3.604, -11.772], [6.245, 3.603, -11.776], [4.658, 8.042, -10.519], [7.684, 2.67, -10.344], [1.633, 2.67, -10.343], [3.141, 5.306, -10.333], [6.175, 5.308, -10.337], [-0.001, 5.42, -10.305], [6.256, 0.043, -10.279], [3.062, 0.042, -10.276], [4.658, 2.76, -10.269], [0.001, 1.816, -9.782], [-0.0, 7.226, -9.735], [3.09, 7.115, -9.704], [-3.093, 7.116, -9.704], [-1.508, 4.506, -9.672], [1.506, 4.506, -9.67], [3.151, 1.775, -9.572], [6.165, 1.775, -9.574], [4.659, 4.506, -9.532], [0.0, 1.786, -7.866], [3.116, 7.158, -7.817], [-3.116, 7.157, -7.817], [0.0, 7.184, -7.811], [-1.55, 4.483, -7.793], [1.549, 4.483, -7.792], [6.2, 1.799, -7.726], [3.117, 1.798, -7.725], [4.659, 4.486, -7.695], [-0.0, -0.0, -7.198], [-0.0, 5.396, -7.182], [-1.54, 2.687, -7.178], [1.539, 2.687, -7.178], [-1.554, 8.055, -7.176], [1.553, 8.055, -7.176], [-3.093, 5.383, -7.145], [3.092, 5.383, -7.145], [4.659, 2.69, -7.102], [-0.0, 0.001, -5.305], [-1.544, 2.689, -5.292], [-3.1, 5.382, -5.271], [3.103, -0.007, -5.288], [1.544, 2.688, -5.291], [-0.0, 5.381, -5.293], [6.214, -0.007, -5.288], [4.659, 2.688, -5.243], [3.099, 5.382, -5.271], [3.106, 7.175, -4.671], [6.219, 1.788, -4.671], [4.658, 4.487, -4.664], [-3.107, 7.175, -4.671], [-0.0, 1.79, -4.672], [-1.547, 4.482, -4.672], [-0.0, 7.172, -4.674], [3.098, 1.788, -4.671], [1.547, 4.482, -4.672], [3.106, 7.173, -2.781], [6.212, 1.793, -2.781], [4.659, 4.483, -2.781], [-3.106, 7.173, -2.781], [0.0, 1.793, -2.781], [-1.553, 4.483, -2.781], [0.0, 7.173, -2.781], [3.106, 1.793, -2.781], [1.553, 4.483, -2.781], [0.0, 0.0, -2.193], [-1.553, 2.69, -2.193], [-3.106, 5.38, -2.193], [3.106, 0.0, -2.193], [1.553, 2.69, -2.193], [0.0, 5.38, -2.193], [6.212, 0.0, -2.193], [4.659, 2.69, -2.193], [3.106, 5.38, -2.193], [0.0, 0.0, -0.294], [-1.553, 2.69, -0.294], [-3.106, 5.38, -0.294], [3.106, 0.0, -0.294], [1.553, 2.69, -0.294], [0.0, 5.38, -0.294], [6.212, 0.0, -0.294], [4.659, 2.69, -0.294], [3.106, 5.38, -0.294], [3.106, 7.173, 0.294], [6.212, 1.793, 0.294], [4.659, 4.483, 0.294], [-3.106, 7.173, 0.294], [0.0, 1.793, 0.294], [-1.553, 4.483, 0.294], [0.0, 7.173, 0.294], [3.106, 1.793, 0.294], [1.553, 4.483, 0.294], [3.106, 7.173, 2.193], [6.212, 1.793, 2.193], [4.659, 4.483, 2.193], [-3.106, 7.173, 2.193], [0.0, 1.793, 2.193], [-1.553, 4.483, 2.193], [0.0, 7.173, 2.193], [3.106, 1.793, 2.193], [1.553, 4.483, 2.193], [0.0, 0.0, 2.781], [-1.553, 2.69, 2.781], [-3.106, 5.38, 2.781], [3.106, 0.0, 2.781], [1.553, 2.69, 2.781], [0.0, 5.38, 2.781], [6.212, 0.0, 2.781], [4.659, 2.69, 2.781], [3.106, 5.38, 2.781], [-0.001, 0.005, 4.681], [-1.556, 2.686, 4.72], [-3.108, 5.378, 4.672], [3.11, 0.004, 4.682], [1.553, 2.7, 4.68], [0.017, 5.371, 4.682], [6.211, 0.008, 4.718], [4.658, 2.688, 4.723], [3.092, 5.37, 4.678], [3.117, 7.153, 5.244], [6.209, 1.798, 5.275], [4.649, 4.506, 5.251], [-3.105, 7.172, 5.242], [0.023, 1.796, 5.26], [-1.546, 4.504, 5.244], [-0.01, 7.155, 5.253], [3.08, 1.793, 5.265], [1.557, 4.474, 5.314], [-3.104, 7.171, 7.12], [-1.539, 4.524, 7.132], [3.126, 7.134, 7.136], [4.64, 4.527, 7.149], [-0.011, 7.136, 7.154], [0.041, 1.802, 7.171], [3.06, 1.796, 7.177], [1.566, 4.461, 7.268], [6.204, 1.807, 7.31], [1.564, 7.947, 7.655], [-1.446, 2.772, 7.656], [4.54, 2.771, 7.661], [-4.646, 8.058, 7.707], [-1.565, 8.052, 7.728], [-3.105, 5.398, 7.729], [-0.002, 5.365, 7.832], [3.115, 5.387, 7.853], [1.548, 2.67, 7.907], [6.207, 1.816, 9.311], [9.266, 0.02, 9.551], [6.293, 0.036, 9.562], [3.1, 0.025, 9.573], [6.21, 5.327, 9.589], [-1.572, 2.724, 9.594], [4.648, 2.721, 9.61], [-0.016, 5.263, 9.736], [3.132, 5.399, 9.814], [1.541, 2.603, 9.972], [3.133, 7.296, 10.324], [-1.641, 4.457, 10.327], [-0.21, 1.682, 10.327], [3.248, 1.697, 10.329], [4.758, 4.464, 10.372], [1.547, 4.5, 10.519], [0.031, 7.232, 10.48], [-3.144, 7.177, 10.544], [6.122, 1.941, 12.175], [1.48, 2.132, 12.437], [3.72, 5.892, 12.524], [-1.008, 5.859, 12.669], [8.498, 0.481, 12.799], [6.043, 4.686, 12.838], [3.736, 0.52, 12.87], [1.384, 4.696, 13.119], [1.405, 7.271, 13.831], [3.815, 3.313, 13.917], [-3.276, 7.303, 13.91], [-0.937, 3.266, 13.943], [6.096, 1.914, 14.692], [1.4, 1.948, 14.893], [3.733, 5.955, 14.9], [-0.923, 5.954, 14.995], [6.075, 4.627, 15.72], [8.378, 0.553, 15.671], [1.423, 4.624, 15.791], [3.76, 0.58, 15.667], [-0.926, 3.251, 16.605], [-3.253, 7.317, 16.605], [3.759, 3.252, 16.596], [1.411, 7.31, 16.586], [3.755, 5.97, 17.541], [6.077, 1.921, 17.48], [-0.926, 5.971, 17.569], [1.408, 1.902, 17.54], [6.07, 4.601, 18.418], [8.391, 0.585, 18.392], [1.417, 4.603, 18.427], [3.75, 0.589, 18.388], [1.416, 7.316, 19.329], [3.754, 3.262, 19.313], [-3.25, 7.304, 19.313], [-0.925, 3.26, 19.318], [3.737, 5.952, 20.189], [6.07, 1.927, 20.188], [-0.91, 5.952, 20.199], [1.413, 1.922, 20.271], [3.716, 0.616, 21.038], [1.413, 4.559, 21.017], [8.426, 0.615, 21.038], [6.072, 4.595, 21.098]]}, "structure_relaxed_in_r2scan": {"lattice_angstrom": [[9.318, 0.0, 0.0], [-4.659, 8.069, 0.0], [-3.281, 1.357, 37.293]], "species": ["Ru", "Ru", "Ru", "Ru", "Sc", "Sc", "Sc", "Sc", "Ru", "Ru", "Ru", "Ru", "Sc", "Sc", "Sc", "Sc", "Sc", "Sc", "N", "N", "N", "N", "N", "N", "N", "N", "N", "Al", "Al", "Al", "Al", "Al", "Al", "Al", "Al", "Al", "N", "N", "N", "N", "N", "N", "N", "N", "N", "Al", "Al", "Al", "Al", "Al", "Al", "Al", "Al", "Al", "N", "N", "N", "N", "N", "N", "N", "N", "N", "Al", "Al", "Al", "Al", "Al", "Al", "Al", "Al", "Al", "N", "N", "N", "N", "N", "N", "N", "N", "N", "Al", "Al", "Al", "Al", "Al", "Al", "Al", "Al", "Al", "N", "N", "N", "N", "N", "N", "N", "N", "N", "Al", "Al", "Al", "Al", "Al", "Al", "Al", "Al", "Al", "N", "N", "N", "N", "N", "N", "N", "N", "N", "Al", "Al", "Al", "Al", "Al", "Al", "Al", "Al", "Al", "N", "N", "N", "N", "N", "N", "N", "N", "N", "Al", "Al", "Al", "Al", "Al", "Al", "Al", "Al", "Al", "N", "N", "N", "N", "N", "N", "N", "N", "N", "Al", "Al", "Al", "Al", "Al", "Al", "Al", "Al", "Al", "Al", "N", "N", "N", "N", "N", "N", "N", "N", "N", "Al", "Al", "Al", "Al", "Al", "Al", "Sc", "Sc", "Sc", "Sc", "Al", "Al", "Ru", "Ru", "Ru", "Ru", "Sc", "Sc", "Sc", "Sc", "Ru", "Ru", "Ru", "Ru", "Sc", "Sc", "Sc", "Sc", "Ru", "Ru", "Ru", "Ru", "Sc", "Sc", "Sc", "Sc", "Ru", "Ru", "Ru", "Ru", "Sc", "Sc", "Sc", "Sc", "Ru", "Ru", "Ru", "Ru", "Sc", "Sc", "Sc", "Sc"], "cartesian_positions_angstrom": [[0.001, 6.013, -15.181], [4.661, 6.009, -15.146], [6.928, 1.899, -14.96], [2.401, 1.903, -14.957], [2.236, 4.614, -14.548], [-2.239, 4.62, -14.556], [0.005, 0.61, -14.534], [4.662, 0.626, -14.27], [4.664, 3.679, -13.639], [-2.418, 7.153, -13.63], [2.417, 7.156, -13.628], [-0.011, 3.279, -13.485], [-0.009, 5.654, -12.485], [4.656, 6.267, -12.31], [7.421, 0.759, -12.023], [1.895, 0.756, -12.025], [3.053, 3.615, -11.786], [6.279, 3.625, -11.79], [4.658, 8.04, -10.463], [7.685, 2.673, -10.287], [1.633, 2.673, -10.288], [3.14, 5.312, -10.288], [6.179, 5.312, -10.287], [-0.001, 5.422, -10.272], [6.256, 0.045, -10.235], [3.06, 0.044, -10.235], [4.658, 2.753, -10.234], [-0.0, 1.812, -9.773], [-0.001, 7.231, -9.734], [3.094, 7.121, -9.696], [-3.095, 7.121, -9.696], [-1.509, 4.507, -9.659], [1.51, 4.507, -9.662], [3.15, 1.78, -9.569], [6.167, 1.781, -9.57], [4.66, 4.501, -9.534], [0.0, 1.787, -7.833], [3.117, 7.16, -7.786], [-3.117, 7.16, -7.786], [-0.0, 7.184, -7.784], [-1.547, 4.485, -7.762], [1.548, 4.485, -7.763], [6.201, 1.8, -7.702], [3.117, 1.799, -7.701], [4.659, 4.487, -7.677], [-0.0, 0.002, -7.198], [0.0, 5.399, -7.184], [-1.54, 2.688, -7.184], [1.54, 2.688, -7.184], [-1.554, 8.057, -7.183], [1.554, 8.057, -7.184], [-3.094, 5.383, -7.151], [3.094, 5.383, -7.152], [4.659, 2.692, -7.11], [-0.0, 0.001, -5.289], [-1.544, 2.69, -5.278], [-3.101, 5.383, -5.259], [3.104, -0.005, -5.275], [1.544, 2.69, -5.278], [0.0, 5.382, -5.277], [6.214, -0.005, -5.275], [4.659, 2.689, -5.233], [3.101, 5.383, -5.26], [3.106, 7.176, -4.681], [6.22, 1.79, -4.682], [4.659, 4.487, -4.675], [-3.106, 7.176, -4.681], [0.0, 1.79, -4.681], [-1.548, 4.482, -4.682], [0.0, 7.173, -4.684], [3.098, 1.79, -4.682], [1.548, 4.482, -4.682], [3.106, 7.173, -2.781], [6.212, 1.793, -2.781], [4.659, 4.483, -2.781], [-3.106, 7.173, -2.781], [0.0, 1.793, -2.781], [-1.553, 4.483, -2.781], [0.0, 7.173, -2.781], [3.106, 1.793, -2.781], [1.553, 4.483, -2.781], [0.0, 0.0, -2.193], [-1.553, 2.69, -2.193], [-3.106, 5.38, -2.193], [3.106, 0.0, -2.193], [1.553, 2.69, -2.193], [0.0, 5.38, -2.193], [6.212, 0.0, -2.193], [4.659, 2.69, -2.193], [3.106, 5.38, -2.193], [0.0, 0.0, -0.294], [-1.553, 2.69, -0.294], [-3.106, 5.38, -0.294], [3.106, 0.0, -0.294], [1.553, 2.69, -0.294], [0.0, 5.38, -0.294], [6.212, 0.0, -0.294], [4.659, 2.69, -0.294], [3.106, 5.38, -0.294], [3.106, 7.173, 0.294], [6.212, 1.793, 0.294], [4.659, 4.483, 0.294], [-3.106, 7.173, 0.294], [0.0, 1.793, 0.294], [-1.553, 4.483, 0.294], [0.0, 7.173, 0.294], [3.106, 1.793, 0.294], [1.553, 4.483, 0.294], [3.106, 7.173, 2.193], [6.212, 1.793, 2.193], [4.659, 4.483, 2.193], [-3.106, 7.173, 2.193], [0.0, 1.793, 2.193], [-1.553, 4.483, 2.193], [0.0, 7.173, 2.193], [3.106, 1.793, 2.193], [1.553, 4.483, 2.193], [0.0, 0.0, 2.781], [-1.553, 2.69, 2.781], [-3.106, 5.38, 2.781], [3.106, 0.0, 2.781], [1.553, 2.69, 2.781], [0.0, 5.38, 2.781], [6.212, 0.0, 2.781], [4.659, 2.69, 2.781], [3.106, 5.38, 2.781], [0.0, 0.006, 4.671], [-1.558, 2.682, 4.703], [-3.108, 5.378, 4.664], [3.111, 0.005, 4.671], [1.555, 2.697, 4.671], [0.016, 5.371, 4.673], [6.213, 0.01, 4.703], [4.66, 2.684, 4.705], [3.094, 5.368, 4.668], [3.117, 7.154, 5.249], [6.209, 1.798, 5.3], [4.65, 4.497, 5.26], [-3.102, 7.173, 5.248], [0.022, 1.799, 5.273], [-1.545, 4.497, 5.251], [-0.007, 7.156, 5.261], [3.084, 1.794, 5.28], [1.558, 4.47, 5.322], [-3.098, 7.171, 7.113], [-1.54, 4.517, 7.124], [3.13, 7.132, 7.125], [4.641, 4.514, 7.142], [-0.008, 7.136, 7.146], [0.039, 1.805, 7.169], [3.064, 1.797, 7.18], [1.565, 4.456, 7.248], [6.206, 1.804, 7.31], [1.568, 7.945, 7.676], [-1.446, 2.771, 7.695], [4.544, 2.765, 7.708], [-4.641, 8.056, 7.72], [-1.562, 8.052, 7.754], [-3.105, 5.396, 7.739], [-0.002, 5.362, 7.836], [3.115, 5.379, 7.852], [1.551, 2.67, 7.937], [6.213, 1.8, 9.369], [9.278, 0.018, 9.545], [6.311, 0.011, 9.552], [3.12, 0.024, 9.587], [6.207, 5.333, 9.573], [-1.565, 2.725, 9.607], [4.652, 2.711, 9.635], [-0.018, 5.257, 9.712], [3.13, 5.384, 9.771], [1.544, 2.608, 9.971], [3.152, 7.267, 10.324], [-1.647, 4.467, 10.35], [-0.208, 1.674, 10.364], [3.252, 1.689, 10.403], [4.758, 4.472, 10.397], [1.554, 4.51, 10.511], [0.056, 7.211, 10.494], [-3.139, 7.176, 10.553], [6.094, 1.981, 12.261], [1.453, 2.21, 12.465], [3.691, 5.895, 12.555], [-1.037, 5.88, 12.7], [8.473, 0.484, 12.802], [6.02, 4.714, 12.85], [3.696, 0.531, 12.899], [1.358, 4.764, 13.102], [1.381, 7.289, 13.868], [3.789, 3.346, 13.962], [-3.306, 7.332, 13.955], [-0.963, 3.308, 13.984], [6.063, 1.944, 14.754], [1.387, 1.978, 14.912], [3.731, 5.988, 14.937], [-0.954, 5.995, 15.027], [6.052, 4.652, 15.786], [8.359, 0.59, 15.723], [1.404, 4.652, 15.824], [3.728, 0.612, 15.729], [-0.943, 3.288, 16.627], [-3.27, 7.341, 16.624], [3.731, 3.295, 16.619], [1.393, 7.328, 16.594], [3.737, 5.997, 17.579], [6.048, 1.949, 17.53], [-0.936, 5.991, 17.606], [1.39, 1.938, 17.572], [6.048, 4.633, 18.464], [8.375, 0.618, 18.435], [1.393, 4.632, 18.464], [3.718, 0.617, 18.434], [1.392, 7.343, 19.341], [3.714, 3.293, 19.335], [-3.273, 7.329, 19.329], [-0.951, 3.287, 19.339], [3.715, 5.98, 20.212], [6.033, 1.954, 20.206], [-0.947, 5.978, 20.219], [1.38, 1.956, 20.313], [3.684, 0.633, 21.071], [1.373, 4.608, 21.051], [8.39, 0.639, 21.074], [6.037, 4.621, 21.14]]}}], "notes_on_the_results": {"notes": ["in its cell the two crystals have mixed, so the interface isn't abrupt: the barrier there is that of the mixed layer found, and not of the contact's own crystal and face, and the interface energy includes the heat of that reaction, as far as this thin cell and short search let it go", "the search could add or remove atoms at the chemical potentials given, as if from a reservoir, and the interface energy includes what that gained; had the two crystals been their only source, with pure elements left over, the same cells would give 1.82 J/m², or less if those elements reacted in turn"]}, "run_times": ["structure search with the learned potential PET-MAD, 3 runs (169 to 224 atoms): 789 to 1,045 s each on 16 vCPUs (AMD EPYC).", "r²SCAN relaxation in our DFT code (224 atoms): 255 s on 16 vCPUs (AMD EPYC).", "r²SCAN single point in our DFT code (224 atoms): 1,327 s on 16 vCPUs (AMD EPYC)."]}